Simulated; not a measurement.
{"formula": "Ni5Rh2Zn", "space_group": "Fmmm", "property": "band gap", "method": {"name": "HSE06, without phonons or spin–orbit coupling", "program": "dft", "known_error": "In our tests HSE06 closed several narrow gaps, of up to 0.3 eV, and an optical one of 0.75 eV. A zero can also be false where the real crystal has a lower symmetry."}, "notes": ["The remaining notes are on the crystal's structure and ground state.", "r²SCAN can give a metal moments that are too large, or that the real one lacks, and can choose the wrong order."], "caution": "The crystal's structure or ground state is in some doubt; see the notes after the results.", "values": {"band_gap_eV": 0.0}, "structure": {"cell": {"a": 5.157, "b": 7.193, "c": 10.162}, "sites": [["Ni", "4a", 0, 0, 0], ["Ni", "16j", 0.25, 0.25, 0.1232], ["Rh", "8i", 0, 0, 0.2447], ["Zn", "4b", 0, 0, 0.5]], "relaxed_in": "r²SCAN", "starting_structure": "a calculated one from the Alexandria database"}, "ground_state": {"method": "r²SCAN", "program": "dft", "energy_above_hull_meV_per_atom": 60, "band_gap_eV": 0.0, "magnetic_order": "ferromagnetic"}, "notes_on_the_results": {"notes": ["Neither spin has a gap at the Fermi level in HSE06.", "The remaining notes are on the crystal's structure and ground state.", "The ground state leaves out spin–orbit coupling, which is strong on Rh, and can change or remove the moments, and with them the order and any gap."]}, "run_times": {"this_property": ["HSE06 single point with band energies (8 atoms, 189 k-points, bands at 15 k-points, spin-polarised): 54 s on 16 vCPUs (AMD EPYC).", "HSE06 single point (8 atoms, 189 k-points, spin-polarised): 35 s on 16 vCPUs (AMD EPYC).", "Together these used 24 vCPU-minutes."]}}